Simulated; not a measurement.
{"formula": "NaP", "space_group": "P2_12_12_1", "property": "Pockels effect", "method": {"name": "r²SCAN perturbation theory for χ⁽²⁾, the Raman tensors, the Born charges and the vibrations at Γ, in a clamped cell at 0 K and at low optical frequency", "program": "The DFT code, with our own scripts for combining those by Veithen, Gonze and Ghosez's formula", "known_error": "In our tests on three crystals whose gaps in r²SCAN are under 1.5 eV, CdSe's r was 0.9 times the measured one, GaAs's 1.4 times, and CuCl's had the wrong sign."}, "notes": ["r is in Voigt's notation, with x, y and z along a, b and c. Symmetry gives the entries that aren't listed, and all change sign in the inverted crystal.", "Each largest value is over all polarisations of the light and directions of the field. The field's sense, which isn't given, is the one that makes r positive, and its parts' signs follow that.", "A field E changes the refractive index n by −n³rE/2.", "The remaining notes are on the crystal's structure and ground state.", "The gap in r²SCAN is typically 20 to 30% too narrow, by our tests."], "values": {"largest_r_pm_per_V": 2.65, "largest_n3r_pm_per_V": 38.9, "largest_n3r_over_the_permittivity_along_the_field_pm_per_V": 3.09, "of_the_largest_r": {"light_polarised": "at θ = 45° from z and φ = 90° from x", "field": "along a", "electrons_part_pm_per_V": 1.89, "ions_part_pm_per_V": 0.76, "clamped_permittivity_along_the_field": 13.7, "vibrations_that_give_most": [{"frequency_cm-1": 189, "part_pm_per_V": -0.83, "kinetic_energy": "52% on Na and 48% on P"}, {"frequency_cm-1": 99, "part_pm_per_V": 0.73, "kinetic_energy": "56% on P and 44% on Na"}, {"frequency_cm-1": 197, "part_pm_per_V": 0.44, "kinetic_energy": "64% on Na and 36% on P"}]}, "of_the_largest_n3r": {"light_polarised": "at θ = 49° from z and φ = 62° from x", "field": "at θ = 73° from z and φ = 14° from x", "refractive_index": 2.5, "r_pm_per_V": 2.49, "electrons_part_pm_per_V": 1.84, "ions_part_pm_per_V": 0.65, "vibrations_that_give_most": [{"frequency_cm-1": 189, "part_pm_per_V": -0.67, "kinetic_energy": "52% on Na and 48% on P"}, {"frequency_cm-1": 99, "part_pm_per_V": 0.6, "kinetic_energy": "56% on P and 44% on Na"}]}, "of_the_largest_n3r_over_the_permittivity": {"light_polarised": "at θ = 64° from z and φ = 42° from x", "field": "at θ = 37° from z and φ = 25° from x", "refractive_index": 2.653, "r_pm_per_V": 1.92, "electrons_part_pm_per_V": 1.53, "ions_part_pm_per_V": 0.39, "clamped_permittivity_along_the_field": 11.6, "vibrations_that_give_most": [{"frequency_cm-1": 189, "part_pm_per_V": -0.24, "kinetic_energy": "52% on Na and 48% on P"}, {"frequency_cm-1": 99, "part_pm_per_V": 0.21, "kinetic_energy": "56% on P and 44% on Na"}]}, "r_pm_per_V": {"r41": 2.65, "r63": 1.52, "r52": 1.22}, "electrons_parts_pm_per_V": {"r41": 1.89, "r63": 1.25, "r52": 1.26}, "ions_parts_pm_per_V": {"r41": 0.76, "r63": 0.27, "r52": -0.04}, "refractive_indices_for_light_polarised": {"along a": 3.005, "along b": 2.453, "along c": 2.439}}, "structure": {"cell": {"a": 5.605, "b": 6.02, "c": 10.084}, "sites": [["Na", "4a", 0.1149, 0.1125, 0.4185], ["Na", "4a", 0.1557, 0.3349, 0.7843], ["P", "4a", 0.1121, 0.5566, 0.5338], ["P", "4a", 0.1543, 0.1798, 0.1166]], "relaxed_in": "r²SCAN", "starting_structure": "a measured one from the Crystallography Open Database"}, "ground_state": {"method": "r²SCAN", "program": "dft", "energy_above_hull_meV_per_atom": 0, "magnetic_order": "none"}, "notes_on_the_results": {"notes": ["The electrons' response keeps r²SCAN's own gap, which is about 1.2 eV on its k-mesh, though a mesh can miss the band edges. The cell is clamped, as above its acoustic resonances, so the part that a piezoelectric strain adds is left out."]}, "run_times": {"this_property": ["r²SCAN DFPT Raman tensors and χ⁽²⁾ with their ground state (16 atoms, 48 k-points, 224-point k-mesh for the density and further k-points of its own for the field's response): 3.8 min on 16 vCPUs (AMD EPYC).", "r²SCAN DFPT Γ-point phonons, permittivity and Born charges with their ground state (16 atoms, 64 k-points, further k-points of its own for the field's response): 80 s on 16 vCPUs (AMD EPYC).", "Together these used 82 vCPU-minutes."]}}